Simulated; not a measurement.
{"material": "Ga(010) on MoSi₂(101) (molybdenum disilicide structure)", "family": "metal films on silicides and a germanide", "design": {"metal": "Ga(010)", "substrate": "MoSi2(101)"}, "interface": "Ga(010) on MoSi₂(101) (molybdenum disilicide structure)", "metal_structure": "α-gallium", "model": "A clean film on a clean face, at 0 K. It is strained to a common cell with at least six of its atoms to a layer, and never to a smaller one or a multiple of that, even where the two lattices match, so it usually meets the face at many different sites. The work of adhesion is the work to part them, or twice the metal's surface energy if that is less. The contact angle follows from it by the Young–Dupré equation.", "method": "r²SCAN+rVV10 with PAW at 450 eV, in the DFT code. The learned potential PET-MAD searched for the face's reconstruction and the film's placing, and DFT relaxed the lowest that it found, with the ceramic's lower half held and the film's outer layers rigid. There is no dipole correction. Each material's crystal and surface energy, and an insulator's band edges, were calculated once beforehand, and aren't among this design's timed runs.", "check_against_measurements": {"summary": "No measurement of wetting was found for these crystals, so the values are unchecked. On insulating oxides and halides, the same method's changes were 0.73 J/m² off, against 0.84 for predicting none.", "properties": {}}, "caution": "Some of these results are doubtful; see the notes after them.", "work_of_adhesion_J_per_m2": 2.32, "work_to_part_J_per_m2": 2.32, "work_to_part_before_sides_relax_J_per_m2": 2.62, "work_to_part_by_PET_MAD_J_per_m2": 2.04, "given_back_as_sides_relax_J_per_m2": {"film": 0.26, "ceramic": 0.05}, "contact_angle_degrees": 41, "metal_surface_energy_J_per_m2": 1.32, "ceramic_surface_energy_mean_of_both_faces_J_per_m2": 2.61, "first_layer_above_highest_ceramic_atom_angstrom": 1.72, "first_layer_to_nearest_ceramic_atom": {"Ga–Si": {"least_angstrom": 2.41, "mean_angstrom": 2.54, "film_atoms": 8, "film_atoms_near_the_least": 8, "near_means_within_angstrom": 0.35}, "Ga–Mo": {"least_angstrom": 2.6, "mean_angstrom": 2.93, "film_atoms": 8, "film_atoms_near_the_least": 4, "near_means_within_angstrom": 0.35}}, "in_the_top_angstrom_of_a_cell_of_the_bare_face": "1 Si and 1 Mo", "area_angstrom2": 80.9, "film_principal_strains": [0.0668, -0.0531], "angle_as_laid_between_film_shortest_in_plane_bond_and_face_shortest_repeat_degrees": 11.8, "k_mesh": [4, 2, 1], "crystals": ["MoSi₂ is indexed in I4/mmm, with a = 3.197 Å, c = 7.811 Å, as DFT relaxed it. It started from the Crystallography Open Database's entry 1010282, which PET-MAD relaxed first.", "Ga is indexed in Cmce, with a = 4.461 Å, b = 7.564 Å, c = 4.491 Å, as DFT relaxed it."], "structure_relaxed_by_PET_MAD": {"cell_angstrom": [[-2.265, -5.979, 0.0], [12.406, -2.989, 0.0], [0.0, 0.0, 29.492]], "elements": ["Si", "Si", "Si", "Si", "Si", "Si", "Mo", "Mo", "Mo", "Mo", "Mo", "Mo", "Si", "Si", "Si", "Si", "Si", "Si", "Si", "Si", "Si", "Si", "Si", "Si", "Mo", "Mo", "Mo", "Mo", "Mo", "Mo", "Si", "Si", "Si", "Si", "Si", "Si", "Si", "Si", "Si", "Si", "Si", "Si", "Mo", "Mo", "Mo", "Mo", "Mo", "Mo", "Si", "Si", "Si", "Si", "Si", "Si", "Ga", "Ga", "Ga", "Ga", "Ga", "Ga", "Ga", "Ga", "Ga", "Ga", "Ga", "Ga", "Ga", "Ga", "Ga", "Ga", "Ga", "Ga", "Ga", "Ga", "Ga", "Ga", "Ga", "Ga", "Ga", "Ga", "Ga", "Ga", "Ga", "Ga", "Ga", "Ga", "Ga", "Ga", "Ga", "Ga", "Ga", "Ga", "Ga", "Ga", "Ga", "Ga", "Ga", "Ga", "Ga", "Ga", "Ga", "Ga"], "positions_angstrom": [[3.469, -4.731, 5.5], [-1.044, -4.731, 5.5], [4.601, -1.742, 5.5], [0.088, -1.742, 5.5], [7.982, -4.731, 5.5], [6.849, -7.721, 5.5], [5.687, -3.863, 6.389], [1.174, -3.863, 6.389], [4.555, -6.853, 6.389], [2.307, -0.874, 6.389], [10.2, -3.863, 6.389], [9.067, -6.853, 6.389], [6.766, -5.981, 7.295], [2.254, -5.981, 7.295], [7.899, -2.992, 7.295], [3.386, -2.992, 7.295], [-1.127, -2.992, 7.295], [0.006, -0.002, 7.295], [4.518, -5.129, 8.276], [0.005, -5.129, 8.276], [5.65, -2.14, 8.276], [1.138, -2.14, 8.276], [9.031, -5.129, 8.276], [7.898, -8.119, 8.276], [6.777, -4.276, 9.281], [2.265, -4.276, 9.281], [5.645, -7.266, 9.281], [3.397, -1.287, 9.281], [11.29, -4.276, 9.281], [10.158, -7.266, 9.281], [4.504, -3.413, 10.28], [0.007, -3.405, 10.273], [3.377, -6.404, 10.28], [1.126, -0.445, 10.275], [9.024, -3.418, 10.299], [7.898, -6.41, 10.293], [5.688, -5.565, 11.248], [1.124, -5.562, 11.204], [6.808, -2.577, 11.247], [2.263, -2.56, 11.252], [10.201, -5.538, 11.227], [9.042, -8.592, 11.226], [3.36, -4.691, 12.228], [-1.119, -4.714, 12.168], [4.495, -1.694, 12.239], [0.028, -1.727, 12.214], [7.932, -4.701, 12.235], [6.793, -7.708, 12.235], [5.604, -3.827, 13.031], [1.047, -3.879, 13.107], [4.484, -6.808, 13.028], [2.211, -0.792, 13.142], [10.17, -3.856, 13.134], [9.04, -6.85, 12.977], [6.622, -11.29, 14.919], [10.914, -7.633, 14.746], [13.627, -12.041, 14.514], [17.736, -10.448, 15.212], [7.906, -7.854, 14.942], [10.835, -11.03, 14.867], [14.87, -8.981, 14.517], [16.872, -12.855, 15.166], [9.72, -9.237, 16.34], [13.534, -7.276, 16.244], [15.27, -10.948, 16.387], [19.289, -8.977, 16.608], [8.726, -11.731, 16.494], [12.752, -9.801, 16.225], [14.536, -13.928, 16.271], [7.056, -9.494, 16.668], [10.283, -6.574, 18.785], [12.252, -10.311, 18.785], [16.486, -8.069, 18.785], [18.455, -11.806, 18.785], [5.637, -11.425, 18.785], [9.871, -9.182, 18.785], [11.84, -12.919, 18.785], [16.074, -10.677, 18.785], [10.135, -11.432, 20.21], [14.369, -9.19, 20.21], [16.338, -12.927, 20.21], [8.166, -7.695, 20.21], [7.754, -10.304, 20.21], [11.988, -8.061, 20.21], [13.957, -11.798, 20.21], [18.19, -9.556, 20.21], [7.034, -10.685, 22.567], [11.268, -8.443, 22.567], [13.237, -12.18, 22.567], [17.47, -9.937, 22.567], [8.886, -7.314, 22.567], [10.855, -11.051, 22.567], [15.089, -8.809, 22.567], [17.058, -12.546, 22.567], [9.151, -9.564, 23.992], [13.384, -7.322, 23.992], [15.354, -11.058, 23.992], [19.587, -8.816, 23.992], [8.738, -12.172, 23.992], [12.972, -9.93, 23.992], [14.941, -13.667, 23.992], [6.769, -8.435, 23.992]]}, "structure_relaxed_by_DFT": {"cell_angstrom": [[-2.265, -5.979, 0.0], [12.406, -2.989, 0.0], [0.0, 0.0, 29.492]], "elements": ["Si", "Si", "Si", "Si", "Si", "Si", "Mo", "Mo", "Mo", "Mo", "Mo", "Mo", "Si", "Si", "Si", "Si", "Si", "Si", "Si", "Si", "Si", "Si", "Si", "Si", "Mo", "Mo", "Mo", "Mo", "Mo", "Mo", "Si", "Si", "Si", "Si", "Si", "Si", "Si", "Si", "Si", "Si", "Si", "Si", "Mo", "Mo", "Mo", "Mo", "Mo", "Mo", "Si", "Si", "Si", "Si", "Si", "Si", "Ga", "Ga", "Ga", "Ga", "Ga", "Ga", "Ga", "Ga", "Ga", "Ga", "Ga", "Ga", "Ga", "Ga", "Ga", "Ga", "Ga", "Ga", "Ga", "Ga", "Ga", "Ga", "Ga", "Ga", "Ga", "Ga", "Ga", "Ga", "Ga", "Ga", "Ga", "Ga", "Ga", "Ga", "Ga", "Ga", "Ga", "Ga", "Ga", "Ga", "Ga", "Ga", "Ga", "Ga", "Ga", "Ga", "Ga", "Ga"], "positions_angstrom": [[3.469, -4.731, 5.5], [-1.044, -4.731, 5.5], [4.601, -1.742, 5.5], [0.088, -1.742, 5.5], [7.982, -4.731, 5.5], [6.849, -7.721, 5.5], [5.687, -3.863, 6.389], [1.174, -3.863, 6.389], [4.555, -6.853, 6.389], [2.307, -0.874, 6.389], [10.2, -3.863, 6.389], [9.067, -6.853, 6.389], [6.766, -5.981, 7.295], [2.254, -5.981, 7.295], [7.899, -2.992, 7.295], [3.386, -2.992, 7.295], [-1.127, -2.992, 7.295], [0.006, -0.002, 7.295], [4.518, -5.129, 8.276], [0.005, -5.129, 8.276], [5.65, -2.14, 8.276], [1.138, -2.14, 8.276], [9.031, -5.129, 8.276], [7.898, -8.119, 8.276], [6.777, -4.276, 9.281], [2.265, -4.276, 9.281], [5.645, -7.266, 9.281], [3.397, -1.287, 9.281], [11.29, -4.276, 9.281], [10.158, -7.266, 9.281], [4.505, -3.411, 10.272], [0.005, -3.41, 10.27], [3.377, -6.406, 10.268], [1.13, -0.442, 10.269], [9.022, -3.419, 10.285], [7.895, -6.41, 10.278], [5.657, -5.558, 11.238], [1.12, -5.557, 11.2], [6.78, -2.564, 11.237], [2.247, -2.555, 11.242], [10.176, -5.532, 11.216], [9.019, -8.582, 11.212], [3.334, -4.68, 12.21], [-1.148, -4.705, 12.164], [4.473, -1.678, 12.224], [-0.002, -1.714, 12.193], [7.895, -4.687, 12.194], [6.754, -7.695, 12.201], [5.577, -3.82, 13.015], [1.018, -3.863, 13.097], [4.458, -6.79, 13.028], [2.185, -0.783, 13.116], [10.136, -3.848, 13.121], [8.989, -6.833, 12.942], [6.61, -11.311, 14.911], [10.846, -7.584, 14.727], [13.635, -12.063, 14.495], [17.732, -10.455, 15.195], [7.892, -7.842, 14.934], [10.781, -10.995, 14.845], [14.852, -8.94, 14.485], [16.861, -12.844, 15.141], [9.689, -9.191, 16.336], [13.468, -7.23, 16.249], [15.268, -10.899, 16.377], [19.278, -8.972, 16.599], [8.678, -11.711, 16.5], [12.751, -9.839, 16.221], [14.548, -13.946, 16.264], [7.033, -9.504, 16.647], [10.281, -6.574, 18.781], [12.25, -10.311, 18.781], [16.484, -8.069, 18.781], [18.453, -11.806, 18.781], [5.635, -11.425, 18.781], [9.868, -9.183, 18.781], [11.838, -12.92, 18.781], [16.071, -10.677, 18.781], [10.133, -11.432, 20.206], [14.367, -9.19, 20.206], [16.336, -12.927, 20.206], [8.164, -7.695, 20.206], [7.752, -10.304, 20.206], [11.985, -8.062, 20.206], [13.954, -11.798, 20.206], [18.188, -9.556, 20.206], [7.032, -10.685, 22.563], [11.266, -8.443, 22.563], [13.235, -12.18, 22.563], [17.468, -9.938, 22.563], [8.884, -7.314, 22.563], [10.853, -11.051, 22.563], [15.087, -8.809, 22.563], [17.056, -12.546, 22.563], [9.149, -9.564, 23.988], [13.382, -7.322, 23.988], [15.351, -11.059, 23.988], [19.585, -8.816, 23.988], [8.736, -12.172, 23.988], [12.97, -9.93, 23.988], [14.939, -13.667, 23.988], [6.767, -8.435, 23.988]]}, "notes_on_the_results": {"warnings": ["The first layer's atoms have moved sideways against one another by 0.6 Å in rms, so that layer has turned or rearranged under the rest of the film, and the results are for that structure. In PET-MAD this placing takes 2.04 J/m² to part, against a median of 2.04 for all 16.", "Ga(010) is a costly face of α-Ga (1.32 J/m², against 0.75 for (100) by the same method), so it overstates how strongly gallium can hold."]}, "run_times": ["search of a film's placings with PET-MAD (102 atoms): 144 s on 16 vCPUs (AMD EPYC).", "r²SCAN+rVV10 relaxation of a slab, 6 runs (48 to 102 atoms): 49 to 1,539 s each on 16 vCPUs (AMD EPYC, Intel Xeon)."]}